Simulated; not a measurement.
{"formula": "Y2TiPt3Al4", "space_group": "P-4m2", "property": "orbital make-up of the electronic states", "method": {"name": "r²SCAN, with Löwdin's projections of the states", "program": "our DFT code", "known_error": "In our tests on 61 crystals, our DFT code and VASP agreed within 0.05 eV on a centre and 1 point on a share nine times in ten, but another choice of orbitals often changes a share by 10 to 60% of itself, and typically moves a centre by 0.1 eV, or by 0.3 for an early metal's d and 0.7 for a metal's p."}, "notes": ["Our DFT code projects the states on free atoms' orbitals, made orthogonal by Löwdin's method, and our own script averages over energy, so counts and shares are approximate.", "A shell's centre is the mean energy of the middle 80% of its filled states, over all its element's atoms, and its marks are the means around their 10% and 90% points. Its count includes its share of the bonds, so a formally empty shell has one too.", "Energies are from the Fermi level, and states are counted down to −12 eV, or −17 for Y 4d, Ti 3d and Al 3p. A shell may have gaps between its marks, so its centre is a mean and needn't be a level. Weight in a distant band can pull a mark far out, and the centre too.", "Densities of states are of both spins, and are converged to about 5%, except beside narrow peaks and in dips. Those at the Fermi level are averaged over about 0.1 eV, so beside a steep edge they take in its tail.", "The rest of the states lies in shells that aren't named, such as most elements' outer s, or in no orbital, as between the atoms. Most metals' empty p shells aren't projected on, so their neighbours' counts and shares take in part of that weight.", "The d shell of Y is wide enough to take in part of the neighbours' states, so its weight in the filled states and at the Fermi level can be too high.", "These states are calculated without spin–orbit coupling, which would split Pt 5d."], "structure": {"cell": {"a": 4.107, "c": 11.056}, "sites": [["Y", "2g", 0, 0.5, 0.2516], ["Ti", "1a", 0, 0, 0], ["Pt", "1b", 0.5, 0.5, 0], ["Pt", "2g", 0, 0.5, 0.6314], ["Al", "1c", 0.5, 0.5, 0.5], ["Al", "1d", 0, 0, 0.5], ["Al", "2g", 0, 0.5, 0.8535]], "relaxed_in": "r²SCAN", "starting_structure": "a calculated one from the Alexandria database"}, "values": {"filled_shells": {"Y 4d": {"electrons_per_atom": 2.0, "centre_eV": -2.35, "lower_mark_eV": -6.0, "upper_mark_eV": -0.3}, "Ti 3d": {"electrons_per_atom": 2.9, "centre_eV": -1.39, "lower_mark_eV": -4.5, "upper_mark_eV": -0.2}, "Pt 5d": {"electrons_per_atom": 9.0, "centre_eV": -3.98, "lower_mark_eV": -5.2, "upper_mark_eV": -2.5}, "Al 3p": {"electrons_per_atom": 2.3, "centre_eV": -3.09, "lower_mark_eV": -6.6, "upper_mark_eV": -0.4}}, "states_at_the_fermi_level_per_eV_per_atom": 0.68, "mean_states_per_eV_per_atom_in_ranges_from_the_fermi_level": {"−1.5 to 0 eV": 0.62, "−0.3 to 0 eV": 0.65, "0 to 0.3 eV": 0.7, "0 to 1.5 eV": 0.63}, "shares_at_the_fermi_level_percent": {"Al 3p": 30, "Ti 3d": 24, "Y 4d": 21, "Pt 5d": 13, "the rest": 11}, "states_at_the_fermi_level_per_eV_per_atom_of_its_element": {"Y 4d": 0.73, "Ti 3d": 1.66, "Pt 5d": 0.3, "Al 3p": 0.51}}, "ground_state": {"method": "r²SCAN", "program": "our DFT code", "energy_above_hull_meV_per_atom": 108, "magnetic_order": "none"}, "notes_on_the_results": {"notes": ["Within 1.5 eV of the Fermi level the density of states, per eV and atom and averaged over about 0.1 eV, is highest (0.76) at the upper end of that range. Within 1.5 eV of the Fermi level it is lowest (0.32) at the lower end of that range."]}, "run_times": {"this_property": ["Our DFT code, r²SCAN single point with density of states (10 atoms, 324 k-points, 1,536-point k-mesh for the density of states): 31 s on 16 vCPUs (Intel Xeon)."]}}